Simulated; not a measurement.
{"material": "amorphous SiO₂/largely crystalline HfO₂ with an oxide layer of Mo, at 10.9×10¹⁴ cations/cm²", "family": "thinner and thicker dipole layers between amorphous silica and largely crystalline hafnia", "design": {"dopant": "Mo", "codopant": null, "share": 50, "cations": 12}, "added_cations_1e14_per_cm2": {"Mo": 10.88}, "method": "Learned potentials made this structure. NEP89 quenched the two films, and PET-MAD relaxed them, and then, with every mass set to 25 u, melted the middle of the stack at 5000 K, held it at 3200 K for 4.5 ps, cooled it to 1400 K in 9 ps and then to 100 K, and relaxed it. r²SCAN in our DFT code at 500 eV (PAW, Γ point, dipole correction) then relaxed it for up to 12 steps, towards 0.12 eV/Å. Atoms tagged 0 stayed where the potentials put them, and those tagged 2 moved as one body. The undoped stacks' and crystalline oxides' values were calculated beforehand in our DFT code, with the same PAW files. A threshold shift is the vacuum step of a blank, which is the same stack with a layer of HfO₂, less this stack's. The blank's layer has as many cations as this one. What HSE06 adds to the blank is taken from a blank with eight. No cell was tested for whether bonds still join the silica to the hafnia.", "check_against_measurements": {"summary": "At these doses this method failed its check, on La, Al and Y. With 4 cations their shifts from the blank were 0.165 V off (root mean square), where predicting no shift gives 0.166, and with 12 they were 0.37 V off, against 0.29. From the stack with no layer, which wasn't the check's zero, they were 0.05 and 0.20 V off. At both doses the three came out in the measured order, and differences between them were 0.04 and 0.31 V off, against 0.26 and 0.47 for predicting none. The measured values were interpolated or scaled from other doses. The other elements, and the gap, thickness and energy, are unchecked.", "properties": {}}, "limits": "There is no silicon channel, gate metal or fixed charge, and the layer was put at the interface by hand. The potentials have no explicit long-range electrostatics. PET-MAD's energies favour large dipoles more than r²SCAN's do, so it probably exaggerates differences between layers. The slab's free faces can set its gap. The melt's height is fixed by an assumed volume for each oxide, which the added thickness mostly repeats.", "zero_of_the_shifts": "The blank only adds HfO₂ to HfO₂, which should shift nothing, yet its vacuum step lies 0.41 ± 0.05 V from that of the stack with no layer, for an unknown cause. So the zero of these shifts is unsure by about that much, and those from the blank were mostly more negative than the measured ones.", "cells": 126, "threshold_shift_V": {"mean": -0.455, "standard_error": 0.092}, "added_thickness_angstrom": {"mean": 6.773, "standard_error": 0.034}, "slab_gap_r2SCAN_plus_HSE06_opening_eV": {"mean": 2.788, "standard_error": 0.052}, "energy_per_cation_from_crystalline_oxide_eV": {"mean": 0.074, "standard_error": 0.022}, "single_cells_shifts_V": [-0.43, 0.83, -2.98, 2.16, -0.89, 0.22, -2.09, -1.02, -1.31, 0.83, -0.04, 0.76, 0.94, 0.29, -0.97, -0.97, -0.67, 0.13, 0.66, 0.59, 0.44, 0.18, 0.13, -1.19, -1.21, -0.17, -0.39, -0.24, -0.34, -0.87, -0.12, -0.96, -2.34, -0.43, -1.08, -0.92, -2.64, -1.6, -0.91, -0.4, -0.43, -0.8, -0.6, -0.36, -0.28, -1.05, -1.05, 0.09, 2.4, 1.37, 0.13, -0.55, -1.16, 0.33, 0.57, -1.64, 0.39, -0.92, -0.38, -2.13, -0.89, 0.22, 0.28, 1.39, -1.9, -1.34, 0.22, -0.62, -0.38, 0.08, -1.45, -2.15, -0.26, 0.3, -0.82, -0.37, -0.3, -1.57, 0.72, 0.28, -0.35, 1.16, -1.7, -1.33, 0.17, 2.47, -0.05, -0.9, 0.77, -2.09, -0.54, 0.97, -1.51, -0.4, -2.56, -2.15, -0.59, -0.2, -2.34, -0.01, -1.98, -1.24, 0.41, 0.57, -0.19, -0.44, 0.49, -0.83, -1.63, 0.32, -1.57, -0.36, -0.97, 0.18, 1.29, -0.95, -3.25, -0.21, 0.41, -0.38, -1.3, -0.14, 0.34, 0.03, -0.5, -0.61], "report": "Means over 126 cells, each ± its standard error. Learned potentials melted, quenched and relaxed them, and r²SCAN relaxed their middles further.\nLeft out: 1 because the gap was under 0.2 eV; 1 because an atom of the melt reached an outer face.\nThreshold shift from the blank: −0.45 ± 0.09 V. Single cells scatter by 1.04 V, with quartiles of −1.04, −0.39 and +0.22 V.\nThat is a dipole of −0.11 ± 0.02 D for each added cation, counted positive where the hafnia's side is positive.\nFrom the stack with no layer, the shift would be −0.04 ± 0.10 V. At this dose that zero came nearer the measurements, on the three elements that were compared.\nFormal ionic charges on the same atoms, with no electronic screening, would give +0.31 ± 0.66 V from the blank.\nIn 4 of the cells, HSE06 at fixed atoms moves the shift by −0.09 ± 0.04 V. That isn't included.\nNo measured shift was compared for Mo.\nMo: effective coordination number 4.0, with Mo–O bonds of 1.79 Å. Of its oxygens, 13% also bind Si and 38% Hf. Its depths have a standard deviation of 2.7 Å.\nAgainst the stack with no layer, Si–O–Si bridges change by +1.3 ± 0.2 a cell, and oxygens on just one Si by −2.3 ± 0.3. Against the blank, whose HfO₂ itself opens about two bridges, they change by +3.6 ± 0.2 and −7.1 ± 0.3.\nCells with an O–O bond: 1.\nThickness added to the stack with no layer: +6.77 ± 0.03 Å. The melt was held 6.28 Å taller, by an assumed 57.7 Å³ for each added cation with its oxygen, so this thickness mostly repeats an input.\nGap of the whole slab: 2.79 ± 0.05 eV, against 5.10 in the blank. It is r²SCAN's mean of 1.80 eV, plus the 0.99 eV that HSE06 adds in 4 of the cells.\nIn r²SCAN the highest filled state lies 95% on O, with 51% in the two unmelted outer layers. In r²SCAN the lowest empty state lies 60% on Mo, 38% on O, with 1% in the two unmelted outer layers. A state's shares are as our DFT code divides it among the atoms, and another division would give other shares.\nEnergy to take in a cation from MoO₃ (space group 52, relaxed in r²SCAN in VASP): +0.07 ± 0.02 eV. It includes what the fast quench leaves in the glass.\nThe blank's layer has as many cations as this one. What HSE06 adds to the blank is taken from a blank with eight. No cell was tested for whether bonds still join the silica to the hafnia.\nr²SCAN's root mean square force on the melted atoms was 0.25 eV/Å before it relaxed them. The largest force left in a cell has a median of 0.16 eV/Å, and is at most 3.77.", "run_times": ["melt and quench of 2 cells with the learned potential PET-MAD, 64 runs (192 atoms): 2,609 to 7,186 s each on 4 vCPUs (AMD EPYC, Intel Xeon).", "r²SCAN relaxation in our DFT code, 127 runs (192 atoms): 134 to 1,825 s each on 16 vCPUs (AMD EPYC, Intel Xeon).", "HSE06 single point in our DFT code, 4 runs (192 atoms): 673 to 874 s each on 16 vCPUs (AMD EPYC)."]}